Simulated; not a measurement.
{"formula": "Cu10ZnAl6", "space_group": "P-31m", "property": "relaxed structure and formation energy", "method": {"name": "r²SCAN", "program": "dft", "known_error": "On alloys and other crystals with few anions or none in our tests, it missed measured formation enthalpies by 0.05 eV per atom and volumes by 1.5% on average. Its competing phases and elements may have used any of our builds. Put on one zero, their energies agreed within 0.13 meV per atom in nine of ten, but about one magnetic run in fifty ended in another state."}, "notes": ["A learned potential took the relaxation's first steps, and DFT finished it. No distortion of lower symmetry was looked for, except any that an order of spins or orbitals brings, so the crystal may be unstable against one.", "The hull is built from a list of measured and predicted phases of these elements, in the same method. Most of those were relaxed by a learned potential and then loosely by DFT, which in a few left the potential's cell as it was.", "In our tests the cohesive energies of 22 transition metals missed by 0.4 eV per atom on average, and a compound carries its elements' errors in proportion.", "The states at the Fermi level are averaged over about 0.1 eV.", "A label such as Cu1 counts that element's sites, in the structure's order.", "The formation energy is relative to fcc Cu, hcp Zn and fcc Al.", "Our list of phases has no other structure of this formula, so none was compared."], "structure": {"cell": {"a": 7.102, "c": 5.042}, "sites": [["Cu", "2c", "1/3", "2/3", 0], ["Cu", "2d", "1/3", "2/3", 0.5], ["Cu", "6k", 0.3052, 0, 0.3344], ["Zn", "1a", 0, 0, 0], ["Al", "6k", 0.351, 0, 0.8199]], "relaxed_in": "r²SCAN", "before_relaxation": {"source": "a calculated one from the Alexandria database", "space_group": "P-31m", "cell": {"a": 7.206, "c": 5.062}, "sites": [["Cu", "2c", "1/3", "2/3", 0], ["Cu", "2d", "1/3", "2/3", 0.5], ["Cu", "6k", 0.3002, 0, 0.3303], ["Zn", "1a", 0, 0, 0], ["Al", "6k", 0.3554, 0, 0.8146]]}}, "values": {"formation_energy_eV_per_atom": -0.15, "energy_above_hull_meV_per_atom": 73, "cohesive_energy_eV_per_atom": 3.79, "band_gap_eV": 0.0, "states_at_fermi_level_per_eV_per_atom": 0.19, "unenhanced_sommerfeld_coefficient_mJ_per_K2_per_mol_of_atoms": 0.44, "density_g_per_cm3": 6.5, "volume_Å3_per_atom": 12.96, "magnetic_order": "none", "dimensions_of_bonding": 3, "is_polar": false, "nearest_neighbours_Å": {"Cu–Al": 2.47, "Cu–Cu": 2.52, "Zn–Al": 2.65}, "neighbours": {"Cu1": "6 Al at 2.48 Å and 2 Cu at 2.52 Å", "Cu2": "8 Cu (2 at 2.52 and 6 at 2.61 Å) and 6 Al at 2.82 Å", "Cu3": "5 Al (3 at 2.47, 1 at 2.56 and 1 at 2.61 Å), 4 Cu (2 at 2.61 and 2 at 2.74 Å) and 1 Zn at 2.75 Å", "Zn": "6 Al at 2.65 Å and 6 Cu at 2.75 Å", "Al": "9 Cu at 2.47 to 2.82 Å, 1 Zn at 2.65 Å and 1 Al at 2.79 Å"}, "lowest_mixture_of_other_formulas": [{"formula": "Cu9Al4", "space_group": "P-43m", "share_of_atoms": 0.516, "formation_energy_eV_per_atom": -0.23, "structure_is_from": "the Materials Project"}, {"formula": "CuAl", "space_group": "C2/m", "share_of_atoms": 0.388, "formation_energy_eV_per_atom": -0.238, "structure_is_from": "the Materials Project"}, {"formula": "Cu5Zn8", "space_group": "I-43m", "share_of_atoms": 0.096, "formation_energy_eV_per_atom": -0.126, "structure_is_from": "the Materials Project"}], "energy_above_that_mixture_meV_per_atom": 73}, "notes_on_the_results": {"notes": ["No lower state came from starting with parallel spins."]}, "run_times": {"relaxation_and_ground_state": ["The learned potential PET-MAD, first guess at the structure, which DFT may not use (17 atoms): 15 s on 4 vCPUs (AMD EPYC).", "r²SCAN single point, 2 runs (17 atoms): 18 s (80 k-points, spin-polarised) and 19 s (175 k-points, light settings) on 4 vCPUs (Intel Xeon).", "r²SCAN single point, 3 runs (17 atoms): from 9 s (175 k-points, spin-polarised, light settings) to 10 s (490 k-points) on 16 vCPUs (Intel Xeon), summing to 28 s.", "r²SCAN relaxation (17 atoms, 162 k-points, 6 steps): 12 s on 16 vCPUs (Intel Xeon).", "r²SCAN single point with band energies (17 atoms, 288 k-points, bands at 157 k-points): 33 s on 16 vCPUs (Intel Xeon).", "Together these used 23 vCPU-minutes."]}}